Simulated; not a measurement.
{"series": "Sn on Zn's site in different crystals, at a charge of +2, as a scatterer of heat", "what_changes": "the host, in order of its own conductivity", "about": "These values are gathered from the members' own records, and the series may have further members that aren't given here. A pair of members is compared in the methods that have both. The methods disagree on it if two put it in opposite orders, each by more than any stated margin, and it's otherwise too close to tell if one is within that margin. Signs are counted likewise. A percentage is null where the mean size is within the margin. Agreement between methods doesn't show that they're right.", "quantities": [{"quantity": "the thermal resistivity that 1e20 defects per cm³ add at 300 K, in m K/kW", "methods_and_checks": ["Each value is from VASP's force constants in that method, our T-matrix for one defect, and phono3py's Boltzmann equation, with our own sum over the three lowest branches. HSE06 and PBEsol take part of their force constants from r²SCAN, so the three aren't independent. Scattering by free carriers is left out, and for dopants that give them the measured added resistivity is typically four times r²SCAN's. For other impurities r²SCAN's is typically off by a factor of 1.6, either way. Both missed our pass mark of 1.5. Defects nearly always lower the conductivity, so the tally of signs says little here."], "members": [{"member": "ZnSe", "r²SCAN": 13.2, "HSE06": 15.1, "PBEsol": 11.2}, {"member": "ordered InGaZnO4", "r²SCAN": 5.65, "HSE06": 5.61, "PBEsol": 5.83}, {"member": "ZnO", "r²SCAN": 11.0, "HSE06": 8.89, "PBEsol": 10.7}], "agreement": {"all methods": {"on_each_member's_sign": {"agree": 3, "disagree": 0}, "on_each_pair's_order": {"agree": 3, "disagree": 0}}, "HSE06 against r²SCAN": {"on_each_member's_sign": {"agree": 3, "disagree": 0}, "on_each_pair's_order": {"agree": 3, "disagree": 0}, "mean_difference": -0.0833, "mean_absolute_difference_as_percent_of_the_mean_size": 13.6, "mean_absolute_difference_in_changes_between_members_as_percent_of_their_mean_size": 53.1}, "PBEsol against r²SCAN": {"on_each_member's_sign": {"agree": 3, "disagree": 0}, "on_each_pair's_order": {"agree": 3, "disagree": 0}, "mean_difference": -0.707, "mean_absolute_difference_as_percent_of_the_mean_size": 8.3, "mean_absolute_difference_in_changes_between_members_as_percent_of_their_mean_size": 28.9}}}, {"quantity": "the fall in the conductivity, as a mean over directions, at 300 K with 1e20 defects per cm³, in per cent", "methods_and_checks": ["Each value is from VASP's force constants in that method, our T-matrix for one defect, and phono3py's Boltzmann equation, with our own sum over the three lowest branches. HSE06 and PBEsol take part of their force constants from r²SCAN, so the three aren't independent. Scattering by free carriers is left out, and for dopants that give them the measured added resistivity is typically four times r²SCAN's. For other impurities r²SCAN's is typically off by a factor of 1.6, either way. Both missed our pass mark of 1.5. Defects nearly always lower the conductivity, so the tally of signs says little here."], "members": [{"member": "ZnSe", "r²SCAN": 19.7, "HSE06": 21.2, "PBEsol": 17.4}, {"member": "ordered InGaZnO4", "r²SCAN": 12.2, "HSE06": 12.5, "PBEsol": 12.0}, {"member": "ZnO", "r²SCAN": 33.4, "HSE06": 31.4, "PBEsol": 32.0}], "agreement": {"margin": 1.0, "all methods": {"on_each_member's_sign": {"agree": 3, "disagree": 0}, "on_each_pair's_order": {"agree": 3, "disagree": 0}}, "HSE06 against r²SCAN": {"on_each_member's_sign": {"agree": 3, "disagree": 0}, "on_each_pair's_order": {"agree": 3, "disagree": 0}, "mean_difference": -0.0667, "mean_absolute_difference_as_percent_of_the_mean_size": 5.8, "mean_absolute_difference_in_changes_between_members_as_percent_of_their_mean_size": 16.5}, "PBEsol against r²SCAN": {"on_each_member's_sign": {"agree": 3, "disagree": 0}, "on_each_pair's_order": {"agree": 3, "disagree": 0}, "mean_difference": -1.3, "mean_absolute_difference_as_percent_of_the_mean_size": 6.0, "mean_absolute_difference_in_changes_between_members_as_percent_of_their_mean_size": 9.9}}}, {"quantity": "the guest's mean stiffness against being moved alone, as a change in per cent from that of the atom that it replaces", "methods_and_checks": ["Each value is from VASP's force constants in that method, our T-matrix for one defect, and phono3py's Boltzmann equation, with our own sum over the three lowest branches. HSE06 and PBEsol take part of their force constants from r²SCAN, so the three aren't independent. Scattering by free carriers is left out, and for dopants that give them the measured added resistivity is typically four times r²SCAN's. For other impurities r²SCAN's is typically off by a factor of 1.6, either way. Both missed our pass mark of 1.5."], "members": [{"member": "ZnSe", "r²SCAN": 89.0, "HSE06": 99.0, "PBEsol": 74.0}, {"member": "ordered InGaZnO4", "r²SCAN": 165.0, "HSE06": 169.0, "PBEsol": 156.0}, {"member": "ZnO", "r²SCAN": 144.0, "HSE06": 156.0, "PBEsol": 135.0}], "agreement": {"margin": 2.0, "all methods": {"on_each_member's_sign": {"agree": 3, "disagree": 0}, "on_each_pair's_order": {"agree": 3, "disagree": 0}}, "HSE06 against r²SCAN": {"on_each_member's_sign": {"agree": 3, "disagree": 0}, "on_each_pair's_order": {"agree": 3, "disagree": 0}, "mean_difference": 8.67, "mean_absolute_difference_as_percent_of_the_mean_size": 6.5, "mean_absolute_difference_in_changes_between_members_as_percent_of_their_mean_size": 10.5}, "PBEsol against r²SCAN": {"on_each_member's_sign": {"agree": 3, "disagree": 0}, "on_each_pair's_order": {"agree": 3, "disagree": 0}, "mean_difference": -11.0, "mean_absolute_difference_as_percent_of_the_mean_size": 8.3, "mean_absolute_difference_in_changes_between_members_as_percent_of_their_mean_size": 7.9}}}]}